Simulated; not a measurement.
{"formula": "SrSc2O4", "space_group": "Cmcm", "property": "lattice thermal conductivity", "of": {"temperature_K": 300}, "method": {"name": "the phonons' Boltzmann equation with three-phonon, four-phonon and isotope scattering, and wave-like tunnelling between branches, on forces from r²SCAN", "program": "The DFT code, phono3py 4.13 and FourPhonon 1.3, with our own scripts for the force constants", "known_error": "In our test of r²SCAN near 300 K on 44 crystals that are bonded in three dimensions, it lay typically 13% above single crystals' measured values and 50% above polycrystals', and one in ten was off by a factor of 2."}, "notes": ["The crystal is taken as perfectly ordered, and any mixing of its elements on one kind of site, as in a solid solution, would usually lower the conductivity, and greatly if their masses differ widely.", "The conductivity is a mean over directions, for the perfect lattice as it is at 0 K, whether or not that survives to this temperature.", "The force constants were fitted to the forces in 100 randomly displaced supercells, with Born charges found by perturbation theory with r²SCAN.", "The strongest bonds set the cubic forces' share, which says little of a loosely held atom.", "The carriers' medians are weighted by the heat that each mode carries, and that of the free path needn't be the product of the other two. These medians follow whichever modes still carry the heat, so more scattering can raise them.", "Branches are counted from the lowest at each wavevector.", "The phonons' mesh has 650 wavevectors, and a listed mode's share of the heat is that of all its equivalent wavevectors together. The modes nearest Γ also stand for the longer waves that the mesh misses, so their shares, and those of the lowest frequencies, depend on the mesh.", "Tunnelling between branches is in the conductivity, and is left out of the shares of the heat and of the medians.", "An element's sites are numbered in the order in which the structure lists them.", "Wavevectors q are in the reciprocal axes of the conventional cell.", "The remaining notes are on the crystal's structure and ground state.", "The gap in r²SCAN is typically 20 to 30% too narrow, by our tests."], "caution": "The crystal's structure or ground state is in some doubt; see the notes after the results.", "values": {"conductivity_W_per_m_K": 8.7, "conductivity_by_axis_W_per_m_K": {"a": 11, "b": 6.9, "c": 7.9}, "isotopically_pure_conductivity_W_per_m_K": 8.7, "conductivity_in_100_nm_grains_W_per_m_K": 5.9, "conductivity_by_axis_within_one_100_nm_grain_W_per_m_K": {"a": 9.0, "b": 4.1, "c": 4.6}, "frequency_below_which_heat_is_carried_in_100_nm_grains_cm-1": {"50%": 123, "90%": 298}, "percent_of_heat_by_the_lowest_three_branches_in_100_nm_grains": 40, "lattice_thermal_diffusivity_mm2_per_s": 3.3, "isochoric_heat_capacity_MJ_per_m3_K": 2.63, "heat_carriers": {"median_free_path_nm": 32, "median_speed_km_per_s": 3.8, "median_lifetime_ps": 7.4, "percent_of_heat_capacity_that_carries_half_the_heat": 0.92}, "frequency_below_which_heat_is_carried_cm-1": {"50%": 88, "90%": 252}, "percent_of_heat_by_frequency_cm-1": {"0 to 50": 25, "50 to 100": 30, "100 to 150": 15, "150 to 200": 13, "200 to 250": 6, "250 to 300": 4, "300 to 350": 3, "over 350": 4}, "percent_of_heat_by_branch": {"1": 16, "2": 20, "3": 20, "4": 4, "5": 9, "6": 4, "7 to 42": 27}, "modes_that_carry_the_most_heat": [{"branch": 3, "at": "q = (0, 0, 1/5)", "equivalent_wavevectors": 2, "frequency_cm-1": 47, "speed_km_per_s": 7.3, "lifetime_ps": 47, "percent_of_heat": 3.6}, {"branch": 3, "at": "q = (0, 1/5, 0)", "equivalent_wavevectors": 2, "frequency_cm-1": 48, "speed_km_per_s": 7.4, "lifetime_ps": 46, "percent_of_heat": 3.6}, {"branch": 3, "at": "q = (0, 1/5, 1/5)", "equivalent_wavevectors": 4, "frequency_cm-1": 70, "speed_km_per_s": 7.6, "lifetime_ps": 20, "percent_of_heat": 2.9}, {"branch": 2, "at": "q = (1/13, 1/5, 1/5)", "equivalent_wavevectors": 8, "frequency_cm-1": 58, "speed_km_per_s": 4.6, "lifetime_ps": 22, "percent_of_heat": 2.4}, {"branch": 2, "at": "q = (0, 1/5, 0)", "equivalent_wavevectors": 2, "frequency_cm-1": 30, "speed_km_per_s": 4.6, "lifetime_ps": 76, "percent_of_heat": 2.4}, {"branch": 1, "at": "q = (0, 1/5, 1/5)", "equivalent_wavevectors": 4, "frequency_cm-1": 34, "speed_km_per_s": 3.5, "lifetime_ps": 71, "percent_of_heat": 2.3}, {"branch": 2, "at": "q = (1/13, 1/5, 0)", "equivalent_wavevectors": 4, "frequency_cm-1": 47, "speed_km_per_s": 4.6, "lifetime_ps": 32, "percent_of_heat": 2.0}, {"branch": 1, "at": "q = (0, 0, 1/5)", "equivalent_wavevectors": 2, "frequency_cm-1": 25, "speed_km_per_s": 3.9, "lifetime_ps": 92, "percent_of_heat": 2.0}], "heat_capacity_weighted_anharmonic_linewidth_percent_of_frequency": 1.9, "cubic_forces_at_classical_thermal_displacements_percent_of_harmonic": 14, "four_phonon_percent_of_heat_carrying_phonons_scattering": 6, "tunnelling_percent_of_conductivity": 5}, "structure": {"cell": {"a": 3.179, "b": 10.447, "c": 10.6}, "sites": [["Sr", "4c", 0, 0.1115, 0.25], ["Sc", "8f", 0, 0.3649, 0.0706], ["O", "4a", 0, 0, 0], ["O", "4c", 0, 0.4355, 0.25], ["O", "8f", 0, 0.2629, 0.6045]], "relaxed_in": "r²SCAN", "starting_structure": "a calculated one from the Materials Project"}, "ground_state": {"method": "r²SCAN", "program": "dft", "energy_above_hull_meV_per_atom": 32, "magnetic_order": "none"}, "notes_on_the_results": {"notes": ["The conductivity would be 6% higher without four-phonon scattering, and 1% lower in the relaxation-time approximation.", "Our own correction for the longest sound waves, which phono3py's mesh samples poorly, gives 12% of the conductivity.", "The grains' walls are taken to scatter every phonon. The conductivity in grains includes 0.43 W/(m K) of tunnelling, which was calculated again with the walls' scattering added to the modes' widths. The values by axis within one grain include tunnelling.", "Tunnelling isn't calculated again for the mean values without four-phonon scattering and with one isotope of each element, but is held at 0.43 W/(m K).", "By the fitted force constants, the lowest optical mode at Γ is 97 cm⁻¹, moving the atoms mostly along a, with 82% of its kinetic energy on Sc and 18% on O (14% on O3); and the lowest mode of the waves that double the cell, at q = (0, 0, 1/2), is 59 cm⁻¹, moving the atoms mostly along a, with 43% of its kinetic energy on Sc, 34% on Sr and 23% on O (12% on O3). A mode can be low because its atoms are heavy, so these shares needn't show which atom is held most loosely.", "A separate calculation of its harmonic spectrum, by frozen waves, found no imaginary mode at its own wavevectors.", "The remaining notes are on the crystal's structure and ground state.", "The crystal lies 32 meV per atom above another structure of this formula, one from the Materials Project in space group Pnma."]}, "run_times": {"this_property": ["Drawing of randomly displaced supercells: 2 s on 4 vCPUs (Intel Xeon).", "r²SCAN single point, 64 runs: from 9 s to 54 s (both of those: 70 atoms, 2 k-points) on 4 vCPUs, summing to 26 min.", "r²SCAN single point, 40 runs: from 7 s (70 atoms, 2×2×2 k-mesh) to 23 s (70 atoms, 12 k-points) on 16 vCPUs, summing to 8.3 min.", "r²SCAN DFPT permittivity and Born charges with their ground state (14 atoms, 80 k-points, further k-points of its own for the field's response): 25 s on 4 vCPUs (Intel Xeon Platinum 8488C).", "phono3py and FourPhonon, phonon Boltzmann transport with three-phonon scattering and randomly sampled four-phonon processes, after a fit of force constants to given forces (14 atoms, 650 three-phonon q-points): 3.6 min on 16 vCPUs (AMD EPYC).", "Together these used 5.0 vCPU-hours."]}}